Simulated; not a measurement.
{"formula": "SrPdSnGe2", "space_group": "I4mm", "property": "band gap", "method": {"name": "HSE06, without phonons or spin–orbit coupling", "program": "dft", "known_error": "In our tests HSE06 closed several narrow gaps, of up to 0.3 eV, and an optical one of 0.75 eV. A zero can also be false where the real crystal has a lower symmetry."}, "structure": {"cell": {"a": 4.649, "c": 10.48}, "sites": [["Sr", "2a", 0, 0, 0], ["Pd", "2a", 0, 0, 0.3496], ["Sn", "2a", 0, 0, 0.6025], ["Ge", "4b", 0, 0.5, 0.2554]], "relaxed_in": "r²SCAN", "starting_structure": "a calculated one from the Open Quantum Materials Database"}, "values": {"band_gap_eV": 0.0, "band_gap_with_spin_orbit_eV": null}, "ground_state": {"method": "r²SCAN", "program": "dft", "energy_above_hull_meV_per_atom": 31, "band_gap_eV": 0.0, "band_gap_with_spin_orbit_eV": 0.0, "magnetic_order": "none"}, "notes_on_the_results": {"notes": ["HSE06 with spin–orbit coupling wasn't run, since so plain a metal would have no gap with it either."]}, "run_times": {"this_property": ["HSE06 single point with band energies (5 atoms, 147 k-points, bands at 7 k-points): 18 s on 16 vCPUs (AMD EPYC)."]}}